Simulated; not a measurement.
{"formula": "LiYF4", "space_group": "I4_1/a", "property": "the electronic and static permittivities, Born charges and optical vibrations at Γ", "method": {"name": "the dielectric response, starting from the crystal as relaxed in r²SCAN+rVV10", "program": "our DFT code", "run_in": "r²SCAN+rVV10", "as_run": ["Our DFT code calculated the response to a field by perturbation theory in r²SCAN, and the vibrations at Γ from displacements in r²SCAN+rVV10, for the relaxed crystal."], "by_quantity": ["birefringence: r²SCAN, of the electrons alone, at long wavelengths; in size", "electronic permittivity: r²SCAN", "refractive index: r²SCAN, of the electrons alone, at long wavelengths"], "in_general": "Perturbation theory gives the electronic permittivity and, except in most magnets, the Born charges. Where it can't take the ground state's functional, another stands in. Harmonic vibrations give the ions' part. Against measurements, r²SCAN's electronic permittivity was typically 5% off (HSE06's 2%), at worst 31% high or 66% low, and the top frequency 3%. Across 120 crystals, r²SCAN's static permittivity was typically 4% off below 20, and 21% above. Our DFT code gives the electrons' response and force constants. A repeat uses VASP. Our own scripts take slopes where runs give only forces or Berry phases, impose symmetry and sum rules, find the modes, and apply Gonze and Lee's formulas."}, "notes": ["Our DFT code calculated the response to a field by perturbation theory in r²SCAN, and the vibrations at Γ from displacements in r²SCAN+rVV10, for the relaxed crystal."], "values": {"electronic_permittivity": "2.25 (in r²SCAN)", "static_permittivity": 7.7, "refractive_index": "1.501 (in r²SCAN)", "birefringence": "0.03 (in r²SCAN)", "lowest_optical_vibration_at_Γ_in_cm⁻¹": 139, "highest_vibration_at_Γ_without_the_longitudinal_shift_in_cm⁻¹": 490, "highest_vibration_at_Γ_with_the_longitudinal_shift_in_cm⁻¹": 599}, "structure": {"origin_choice": 2, "cell": {"a": 5.132, "c": 10.703}, "sites": [["Li", "4a", 0, 0.25, 0.125], ["Y", "4b", 0, 0.25, 0.625], ["F", "16f", 0.1634, 0.0293, 0.7938]], "relaxed_in": "r²SCAN+rVV10", "starting_structure": "a measured one from the Crystallography Open Database"}, "notes_on_the_results": {"notes": ["Electronic permittivity ε∞, with the ions held: 2.22 in the plane of a and b and 2.31 along c, with a mean of 2.25. Well below the gap and above the vibrations, the mean gives a refractive index of 1.501, and the birefringence is 0.030, with the higher index for a field along c.", "Born charges in e, as means over directions: Li +1.09, Y +3.56, F −1.16 (principal values −1.57, −1.16 and −0.76).", "Static permittivity, with the ions free and the cell held: 7.69 in the plane of a and b and 7.67 along c, with a mean of 7.68. Of the 5.43 that the ions add to the mean, 1.81 comes from the vibration at 139 cm⁻¹ (kinetic energy 89% F), 0.72 from that at 333 cm⁻¹ (77% F and 22% Y) and 0.69 from that at 201 cm⁻¹ (83% F and 11% Li). The polar vibrations' mean frequency, weighted by what each adds and taken over inverse squares, is 199 cm⁻¹.", "Optical vibrations at Γ, without the longitudinal shift, run from 139 to 490 cm⁻¹, and number 33. The lowest one's kinetic energy is 89% F, and the highest one's 68% Li and 32% F. With the field that a long polar wave brings, the highest frequency in any direction is 599 cm⁻¹, and that vibration's kinetic energy is 56% Li and 35% F."]}, "run_times": {"this_calculation": ["Our DFT code, r²SCAN+rVV10 finite-difference Γ-point phonons with their ground state (12 atoms, 75 k-points): 9.2 min on 16 vCPUs (AMD EPYC).", "Our DFT code, r²SCAN DFPT permittivity and Born charges with their ground state (12 atoms, 75 k-points): 18 s on 16 vCPUs (AMD EPYC).", "Together these used 2.5 vCPU-hours."]}}